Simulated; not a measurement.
{"formula": "DyCuOSe", "space_group": "P4/nmm", "property": "large polarons", "method": {"name": "r²SCAN, by Fröhlich's model and Feynman's solution of it, from the band masses, the Born charges and the vibrations at Γ", "program": "our DFT code", "known_error": "In our tests on six simple semiconductors and halides, the electrons' coupling lay within 20% of the value that follows from measurements in five (listed by Devreese, arXiv:cond-mat/0004497) and was half of it in CuCl (whose measured phonon we took from memory), and holes, edges of d or f bands and compounds of Pb, Bi or Po weren't tested; none of those tests used our PAW files with 4f in the core."}, "notes": ["Spin–orbit coupling is left out. Where an edge is made of the levels of Se, other than s levels, it can change that carrier's mass severalfold, and the other values change with the mass.", "With 4f held in the core, the band edges are those of the other electrons, and the real crystal may have a 4f level between them.", "Masses are in electron masses, at the polar phonons' energy from each band edge, and α is the Fröhlich coupling. The model leaves out short-range forces, which can trap a carrier whatever its α.", "The remaining notes are on the crystal's structure and ground state.", "Dy is calculated as trivalent, with its 4f electrons held in the core, so their moment and levels are left out. Its PAW file is pslibrary's, regenerated with an added f projector that was set by agreement with VASP.", "r²SCAN puts Cu's and Ag's filled d levels too high, so such a compound's gap is typically 0.6 to 1.1 eV too narrow, and can close."], "values": {"electron_frohlich_coupling": 0.943, "electron_polaron_binding_meV": 32, "electron_polaron_mass_m_e": 0.3, "hole_frohlich_coupling": 1.85, "hole_polaron_binding_meV": 64, "hole_polaron_mass_m_e": 1.2, "mean_longitudinal_polar_phonon_meV": 34}, "structure": {"origin_choice": 2, "cell": {"a": 3.861, "c": 8.726}, "sites": [["Dy", "2c", 0.25, 0.25, 0.3716], ["Cu", "2a", 0.75, 0.25, 0], ["O", "2b", 0.75, 0.25, 0.5], ["Se", "2c", 0.25, 0.25, 0.8177]], "relaxed_in": "r²SCAN", "starting_structure": "a calculated one from the Materials Project"}, "ground_state": {"method": "r²SCAN", "program": "our DFT code", "energy_above_hull_meV_per_atom": 10, "magnetic_order_without_4f_moments": "none"}, "repeats": [{"of": "large polarons", "report": ["Large polarons: repeated with the electronic permittivity and Born charges from finite fields in VASP with r²SCAN, and the bands from VASP, at its own edges.", "ε∞ is 6.98 and ε₀ is 18.3, and 1/ε∞ − 1/ε₀, as a mean over directions, is 0.0884. The longitudinal polar modes that screen most lie between 16 and 68 meV. One mean stands for them only roughly.", "Electrons, at Γ: the conductivity mass is 0.26, and α uses ⟨√m⟩² = 0.26. With a mean phonon of 34 meV, α is 0.95 and the length √(ħ/2mω) is 20.7 Å. The polaron is bound by 32.8 meV, and its mass is 0.30.", "Holes, at Γ: the conductivity mass is 0.77, and α uses ⟨√m⟩² = 1.0, over 2 bands. With a mean phonon of 34 meV, α is 1.86 and the length √(ħ/2mω) is 10.5 Å. The polaron is bound by 65.4 meV, and its mass is 1.2. With the band's anisotropy, the coupling is taken to add to the mass as α = 2.22 would in a round band. The bands' mixing, which is left out, would make it heavier. By direction and band, the masses run from about 0.25 to 4.6 or more, so one mass stands for them only roughly.", "The f projector that our DFT code uses for Dy was set by agreement with VASP, so the two codes aren't wholly independent here."]}], "notes_on_the_results": {"notes": ["ε∞ is 7.04 and ε₀ is 18.3, and 1/ε∞ − 1/ε₀, as a mean over directions, is 0.0870. The longitudinal polar modes that screen most lie between 16 and 68 meV. One mean stands for them only roughly.", "Electrons, at Γ: the conductivity mass is 0.26, and α uses ⟨√m⟩² = 0.26. Summed over the polar modes, α is 0.94, and with a mean phonon of 34 meV the length √(ħ/2mω) is 20.8 Å. The polaron is bound by 32.3 meV, and its mass is 0.30.", "Holes, at Γ: the conductivity mass is 0.78, and α uses ⟨√m⟩² = 1.0, over 2 bands. Summed over the polar modes, α is 1.85, and with a mean phonon of 34 meV the length √(ħ/2mω) is 10.6 Å. The polaron is bound by 64.2 meV, and its mass is 1.2. With the band's anisotropy, the coupling is taken to add to the polaron's mass as α = 2.20 would in a round band. The bands' mixing, which is left out, would make the polaron heavier. By direction and band, the masses run from about 0.25 to 4.5 or more, so one mass stands for them only roughly."]}, "run_times": {"this_property": ["Our DFT code, r²SCAN DFPT Γ-point phonons, permittivity and Born charges with their ground state (8 atoms, 100 k-points, 400-point k-mesh for the field's response in a reduced basis, 1,176-point k-mesh for the sum of the electric susceptibility): 1.8 min on 16 vCPUs (AMD EPYC).", "Our DFT code, r²SCAN single point with band energies (8 atoms, 72 k-points, bands at 49 k-points): 10 s on 4 vCPUs (AMD EPYC).", "Together these used 30 vCPU-minutes."]}}